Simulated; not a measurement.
{"formula": "Cs2NiAuO4", "space_group": "Fdd2", "property": "magnetic ground state among collinear orders", "method": {"name": "r²SCAN+U+rVV10 (U = 2.4 eV on Ni)", "program": "dft", "known_error": "On oxides and halides with a U in our tests, it told rightly whether a magnet has a net moment or is an antiferromagnet in 158 of 184, missed measured ordered moments by 0.3 μB on average, and gave an order to 10 of 11 that really have none. Its competing phases and elements may have used any of our builds. Put on one zero, their energies agreed within 0.13 meV per atom in nine of ten, but about one magnetic run in fifty ended in another state."}, "notes": ["The moments are spins alone, and a site's is that within a sphere whose radius is about 0.4 of its atom's shortest bond.", "A label such as O1 counts that element's sites, in the structure's order.", "The values with spin–orbit coupling rest on a further run, with no atom moved and the spins started along c. All the others leave it out.", "In our tests on oxides, the gap in r²SCAN with a U missed measured ones by 0.5 eV on average, and was about as often too wide as too narrow.", "With a U, an order of the d orbitals can distort a crystal far more than it really does."], "caution": "Some of these results are doubtful; see the notes after them.", "values": {"magnetic_order": "antiferromagnetic", "kind_of_order_is_decided_in_this_method": true, "net_moment_μB_per_formula_unit": 0.0, "site_moments_μB": {"Ni": [0.79, -0.79], "O1": [0.04, -0.04], "O2": [0.1, -0.1]}, "with_spin_orbit": {"sizes_of_spin_moments_μB": {"Ni": 0.79}}, "without_it_on_the_same_k_points": {"sizes_of_spin_moments_μB": {"Ni": 0.79}}, "list_of_orders": [{"order": "the ground state's order (spins opposed in all of the Ni–Ni pairs at 5.70 Å and 3/4 at 6.17 Å)", "energy_meV_per_magnetic_atom": -2.6}, {"order": "spins opposed in all of the Ni–Ni pairs at 5.70 Å and 1/4 at 6.17 Å", "energy_meV_per_magnetic_atom": -2.6}, {"order": "spins opposed in none of the Ni–Ni pairs at 5.70 Å and half at 6.17 Å", "energy_meV_per_magnetic_atom": -0.1}, {"order": "spins opposed in none of the Ni–Ni pairs at 5.70 Å and all at 6.17 Å", "energy_meV_per_magnetic_atom": 0.0}, {"order": "parallel spins", "energy_meV_per_magnetic_atom": 0}]}, "structure": {"cell": {"a": 5.703, "b": 13.971, "c": 19.517}, "sites": [["Cs", "8a", 0, 0, 0], ["Cs", "8a", 0, 0, 0.3326], ["Ni", "8a", 0, 0, 0.1656], ["Au", "8a", 0, 0, 0.6665], ["O", "16b", 0.0178, 0.342, 0.4137], ["O", "16b", 0.0246, 0.1619, 0.4188]], "relaxed_in": "r²SCAN+U+rVV10 (U = 2.4 eV on Ni)", "starting_structure": "a calculated one from the Alexandria database"}, "ground_state": {"method": "r²SCAN+U+rVV10", "program": "dft", "energy_above_hull_meV_per_atom": 109}, "notes_on_the_results": {"notes": ["By their coarse meshes of k-points, the list's energies can be several meV off.", "The crystal's structure is within 0.1 Å of space group Fddd.", "The crystal's relaxation began in space group Fddd with 16 atoms in the primitive cell, and didn't keep that symmetry.", "Spins are opposed in all of the Ni–Ni pairs at 5.70 Å and in 3/4 at 6.17 Å. The spins form (1 −1 1) layers 1.3 to 3.8 Å apart, two up and two down.", "This is the lowest state found from 11 collinear starts. The list's distances and energies, per Ni, are from rougher runs with fewer k-points, on the structure relaxed from parallel spins. With the two compared states relaxed and with the full k-points, this state lies 2.7 meV per Ni below parallel spins. The list leaves out the state without moments, which lies at +469.", "The electrons with a U may settle in several states, and this is the lowest that a search found in this cell. The orbitals with a U have less symmetry than the starting structure, and the atoms were free to follow. A run that starts from free atoms' orbitals, with high parallel spins, ends instead in another insulating state. That lies 8 meV per atom above the lowest state that a search of the orbitals finds, with both on a starting guess that a learned potential had relaxed and DFT hadn't."]}}